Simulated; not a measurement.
{"formula": "AgFeO2", "space_group": "P6_3/mmc", "property": "electric field gradients and quadrupole couplings", "method": {"name": "r²SCAN+U (U = 2.5 eV on Fe)", "program": "dft", "known_error": "In our tests on 74 crystals, none a known magnet or with a U, 83 quadrupole couplings lay typically 10% from the measured ones, but small ones can be far off, and in four salts with nearly degenerate d orbitals Fe's Mössbauer splittings were mostly 1.6 to 3 times too large."}, "notes": ["The gradients are for atoms at rest. Vzz is the tensor's principal value of largest size. A coupling is the size of eQVzz/h, for the isotope's tabulated quadrupole moment Q (Stone, IAEA, INDC(NDS)-0833, 2021).", "The remaining notes are on the crystal's structure and ground state.", "In our tests on oxides, the gap in r²SCAN with a U missed measured ones by 0.5 eV on average, and was about as often too wide as too narrow.", "r²SCAN+U can choose the wrong magnetic order, or give one to a crystal that really has none."], "caution": "The crystal's structure or ground state is in some doubt; see the notes after the results.", "values": {"sites": {"Ag": {"Vzz_1e21_V_per_m2": -18.0, "asymmetry": 0.0}, "Fe": {"Vzz_1e21_V_per_m2": 3.44, "asymmetry": 0.02}, "O": {"Vzz_1e21_V_per_m2": 4.12, "asymmetry": 0.02, "Vzz_axis": "along c (towards a neighbouring Ag)", "isotope": "17O", "quadrupole_coupling_size_MHz": 2.55, "highest_NQR_line_MHz": 0.765}}}, "structure": {"cell": {"a": 3.043, "c": 12.448}, "sites": [["Ag", "2c", "1/3", "2/3", 0.25], ["Fe", "2a", 0, 0, 0], ["O", "4f", "1/3", "2/3", 0.0823]], "relaxed_in": "r²SCAN+U (U = 2.5 eV on Fe)", "starting_structure": "a calculated one from the Materials Project"}, "ground_state": {"method": "r²SCAN+U", "program": "dft", "energy_above_hull_meV_per_atom": 0, "magnetic_order": "antiferromagnetic"}, "notes_on_the_results": {"notes": ["Among the atoms of O, Vzz lies along 2 different directions.", "By Löwdin's projections, O's p orbital along the axis of Vzz holds 1.67 electrons, and the two across it 1.77 each on average. These counts move charge from anions to cations, so they compare only between sites with like neighbours, and to about 0.03 electron. In our tests an imbalance of under 0.2 electron followed the gradient poorly.", "The gradients are those of the magnetic state, whose order, uneven filling of the orbitals or slight distortion can give a site a gradient or an asymmetry that the structure's symmetry forbids. Where it makes a site's atoms differ, the largest is given. Vzz runs from +3.87 to +4.12 at O. An NQR line leaves out the hyperfine field of that order, which would split it.", "The remaining notes are on the crystal's structure and ground state.", "In its magnetic order, a distortion strains the crystal by up to 0.2%, which is averaged out in the structure that is given."]}, "run_times": {"this_property": ["r²SCAN+U single point with electric field gradients (32 atoms, 108 k-points, spin-polarised): 27 s on 16 vCPUs (AMD EPYC).", "r²SCAN+U single point (32 atoms, 108 k-points, spin-polarised): 39 s on 16 vCPUs (AMD EPYC).", "Together these used 18 vCPU-minutes."]}}